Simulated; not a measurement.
{"formula": "MnTe2O5", "space_group": "P4_2/nbc", "property": "orbital make-up of the electronic states", "method": {"name": "r²SCAN+U (U = 1.7 eV on Mn), with Löwdin's projections of the states", "program": "our DFT code", "known_error": "In our tests on eleven compounds of Cr to Ni, VASP's U, which acts on other orbitals than our DFT code's, gave the d states 1 to 9 points more of the valence edge, in one made the lowest empty state another band's, and moved the d states' centre up by up to 0.4 eV and the anion's p down by up to 0.6 in the five where those were compared, while another choice of orbitals often changes a share by 10 to 60% of itself."}, "notes": ["Our DFT code projects the states on free atoms' orbitals, made orthogonal by Löwdin's method, and our own script averages over energy, so counts and shares are approximate.", "A shell's centre is the mean energy of the middle 80% of its filled states, over all its element's atoms, and its marks are the means around their 10% and 90% points. Its count includes its share of the bonds, so a formally empty shell has one too.", "What a shell has below the lowest energy that is counted, as in the 2s bands of N, O and F, is left out, so its count can be short.", "Energies are from the valence-band top, and states are counted down to −12 eV, or −17 for Te 5s. A shell may have gaps between its marks, so its centre is a mean and needn't be a level. Weight in a distant band can pull a mark far out, and the centre too.", "The U lowers the filled states of the shell that it acts on and raises the empty ones, so these figures depend on its size.", "The shares of the highest filled and the lowest empty state are means over any states that are degenerate with them. Those within 0.3 eV can differ, since a flatter band nearby can outweigh that state.", "The rest of the states lies in shells that aren't named, such as most elements' outer s, or in no orbital, as between the atoms. Most metals' empty p shells aren't projected on, so their neighbours' counts and shares take in part of that weight.", "These states are calculated without spin–orbit coupling, which would split Te 5p.", "The remaining notes are on the crystal's structure and ground state.", "In our tests on oxides of divalent Mn or Ni, the gap in r²SCAN with a U was mostly too narrow, by up to 1.8 eV.", "r²SCAN+U can choose the wrong magnetic order, or give one to a crystal that really has none."], "values": {"filled_shells": {"Mn 3d": {"electrons_per_atom": 5.2, "centre_eV": -2.53, "lower_mark_eV": -4.9, "upper_mark_eV": -0.9}, "Te 5s": {"electrons_per_atom": 1.4, "centre_eV": -9.4, "lower_mark_eV": -12.0, "upper_mark_eV": -2.3}, "Te 5p": {"electrons_per_atom": 1.9, "centre_eV": -5.32, "lower_mark_eV": -7.4, "upper_mark_eV": -2.2}, "O 2p": {"electrons_per_atom": 5.0, "centre_eV": -3.94, "lower_mark_eV": -7.1, "upper_mark_eV": -1.7}}, "shares_within_0.3_eV_of_the_valence_band_top_percent": {"Mn 3d": 53, "O 2p": 42, "Te 5p": 2, "the rest": 4}, "shares_within_0.3_eV_of_the_conduction_band_bottom_percent": {"Te 5p": 69, "O 2p": 8, "Mn 3d": 1, "the rest": 21}, "shares_of_the_highest_filled_state_percent": {"Mn 3d": 53, "O 2p": 43, "Te 5p": 1, "the rest": 3}, "shares_of_the_lowest_empty_state_percent": {"Te 5p": 72, "O 2p": 5, "Mn 3d": 1, "the rest": 22}}, "structure": {"origin_choice": 2, "cell": {"a": 8.814, "c": 12.967}, "sites": [["Mn", "4a", 0.25, 0.25, 0], ["Mn", "4c", 0.25, 0.25, 0.25], ["Te", "16k", 0.0381, 0.5643, 0.117], ["O", "8j", 0.5537, 0.5537, 0.25], ["O", "16k", 0.0248, 0.1242, 0.952], ["O", "16k", 0.1024, 0.17, 0.3655]], "relaxed_in": "r²SCAN+U (U = 1.7 eV on Mn)", "starting_structure": "a measured one from the Crystallography Open Database"}, "ground_state": {"method": "r²SCAN+U", "program": "our DFT code", "energy_above_hull_meV_per_atom": 3, "magnetic_order": "antiferromagnetic"}, "run_times": {"this_property": ["Our DFT code, r²SCAN+U single point with density of states (64 atoms, 3×3×3 k-mesh, 245-point k-mesh for the density of states, spin-polarised): 8.9 min on 16 vCPUs (AMD EPYC)."]}}